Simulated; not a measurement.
{"formula": "CuSbSe2", "space_group": "Pnma", "property": "point defect", "of": {"defect": "Te on Sb's site"}, "method": {"name": "r²SCAN+rVV10 supercell at one k-point, searched from several starting structures in PBEsol, corrected for its size, and set against HSE06's band edges", "program": "VASP 6.6.1, with our DFT code for the band edges and the permittivity, and pydefect 0.10.1 for the correction", "known_error": "Twenty donors' levels were 0.15 eV from measured ones on average, but the seven deeper than 0.1 eV were 0.4 off and the worst 1.4; formation energies were 0.5 eV off for Schottky and Frenkel pairs, nearly all in halides, and a like calculation of neutral oxygen vacancies was 0.8 eV off."}, "notes": ["Charges from +1 to −1 were calculated, in a supercell of 64 atoms whose images lie 10.2 Å apart. There, at one mean-value k-point, away from Γ, VASP relaxed eleven defect structures with PBEsol, and then, with r²SCAN+rVV10, the best at each charge that the defect held. A relaxation stops, often at its first step in the second functional, once it is predicted to gain under 4 meV more in the first or 8 meV in the second, and that gain is counted. One that runs out of steps may have up to 50 meV left. The size correction (after Kumagai and Oba) uses a static permittivity of 16 to 55 by axis.", "The remaining notes are on the crystal's structure and ground state.", "r²SCAN+rVV10 puts Cu's and Ag's filled d levels too high, so such a compound's gap is typically 0.6 to 1.1 eV too narrow, and can close."], "caution": "Some of these results are doubtful; see the notes after them.", "structure": {"cell": {"a": 6.347, "b": 3.969, "c": 14.923}, "sites": [["Cu", "4c", 0.2462, 0.25, 0.1716], ["Sb", "4c", 0.2749, 0.25, 0.9404], ["Se", "4c", 0.1213, 0.25, 0.3236], ["Se", "4c", 0.3756, 0.25, 0.5972]], "relaxed_in": "r²SCAN+rVV10", "starting_structure": "a calculated one from the Materials Project"}, "values": {"host_band_gap_eV": 1.21, "stable_charges": [1, 0, -1], "transition_levels": [{"charges": "+1/0", "above_valence_band_eV": 0.65, "below_conduction_band_eV": 0.55}, {"charges": "0/-1", "above_valence_band_eV": 0.66, "below_conduction_band_eV": 0.55}], "formation_energy_with_fermi_level_at_valence_band_top_eV": {"+1": 0.26, "0": 0.91, "-1": 1.57}, "formation_energy_with_fermi_level_in_mid_gap_eV": 0.86, "growth_for_these_energies": {"favours_the_defect": "most", "chemical_potentials_from_elements_at_0_K_eV": {"Te": -0.01, "Sb": -0.34}, "in_equilibrium_with": ["solid Cu₃Se₂ from the Materials Project", "solid Sb₂Se₃ from the Materials Project", "solid Sb₂Te₂Se from the Materials Project"]}, "unpaired_electrons": {"+1": 0, "0": 1, "-1": 0}, "capture_of_a_carrier": {"charge_before": 0, "captures": "hole", "zero_phonon_line_eV": 0.65, "relaxation_energy_eV": 0.33, "mean_phonon_energy_meV": 12, "huang_rhys_factor": 26.9, "classical_barrier_to_nonradiative_capture_eV": 0.08, "emission_peak_if_radiative_eV": 0.33, "emission_width_at_300_K_eV": 0.31}}, "ground_state": {"method": "r²SCAN+rVV10", "program": "our DFT code", "energy_above_hull_meV_per_atom": 0, "magnetic_order": "none"}, "notes_on_the_results": {"notes": ["Aligned by the mean electrostatic potential, HSE06's valence-band top lies 0.41 eV below r²SCAN+rVV10's, and its conduction-band bottom 0.09 eV above r²SCAN+rVV10's, whose gap is 0.70 eV with the supercell's settings. These values leave out spin–orbit coupling, which narrows the ground state's gap by 0.04 eV. Unless it is said below, a deep level stays put while those edges move, so its depth changes by that edge's shift.", "At a charge of +1, it has 3 Se at 2.59 to 2.71 Å, where Sb had 3 Se at 2.60 to 2.72 Å. At a charge of 0, with one unpaired electron and 50% of the atoms' spin on one Se and one Te, it has 5 Se at 2.69 to 3.19 Å, where Sb had 5 Se at 2.60 to 3.21 Å. At a charge of −1, it has 4 Se at 2.66 to 3.25 Å, where Sb had 5 Se at 2.60 to 3.21 Å (of which 1 Se is now 3.28 Å away).", "At a charge of 0 the defect can capture a hole from the valence-band top, which frees 0.65 eV. The atoms then move, by 4.1 amu^½ Å in mass-weighted distance, and give 0.33 eV to phonons, so the emission peaks at 0.33 eV. Of that relaxation, 0.03 eV is the correction for the cell's size, mostly for the ions' polarisation beyond it. The motion and its forces are only those within the cell. By the forces that set off that motion, the phonons' mean energy is 12 meV, and so the Huang–Rhys factor is 27. That makes the band 0.15 eV wide at half its height in the cold, and 0.31 eV at 300 K. The two states' parabolas cross 0.08 eV up, which is the classical barrier to capture without light. Any error in HSE06's gap passes into these energies. Stiff modes rule the phonons' mean energy, so the Huang–Rhys factor is a lower bound. In our tests in GaN, this method's emission peaks were 0.15 to 0.9 eV too low.", "Not every starting structure settled in the search for a distortion that traps an electron at a charge of +1, so a lower state at a charge of 0 may have been missed.", "These further numbers aren't settled. At a charge of 0 the search for a trapped electron found one that is bound by 0.45 eV, but its level reached the gap's other edge, where this method can't follow it. The distortion that traps the electron costs 0.27 eV, so that its light would peak at 0.48 eV.", "The charge 0 is stable by only 0.01 eV, which is within this method's error, so it may not be stable at all. Only the nearest neighbours are listed, so longer bonds may be left out."]}, "run_times": {"this_property": ["Our DFT code, r²SCAN single point, 2 runs (16 atoms): 11 s (24 k-points) and 31 s (112 k-points) on 4 vCPUs (AMD EPYC).", "Our DFT code, r²SCAN single point with band energies, 3 runs (16 atoms, 72 k-points): from 9 s (bands at 32 k-points) to 17 s (bands at 95 k-points) on 16 vCPUs (AMD EPYC), summing to 36 s.", "Our DFT code, r²SCAN single point with band energies, 2 runs (16 atoms): 22 s (72 k-points, bands at 6 k-points) and 24 s (64 k-points, bands at 4 k-points) on 4 vCPUs (AMD EPYC).", "Our DFT code, HSE06 single point with band energies (16 atoms, 64 k-points, bands at 3 k-points): 3.3 min on 32 vCPUs (AMD EPYC).", "Our DFT code, HSE06 single point (16 atoms, 64 k-points): 2.2 min on 32 vCPUs (AMD EPYC).", "Our DFT code, r²SCAN DFPT Γ-point phonons, permittivity and Born charges with their ground state (16 atoms, 72 k-points, 200-point k-mesh for the density and further k-points of its own for the field's response): 6.0 min on 16 vCPUs (AMD EPYC).", "pydefect, finite-size charge corrections, 15 runs: 2 to 3 s each on 4 vCPUs (AMD EPYC), summing to 37 s.", "Its runs, timed or not, include those on the perfect crystal, and any on an element, but not those behind its hull of competing phases."]}}